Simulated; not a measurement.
{"formula": "Mg2GeO4", "space_group": "Imma", "property": "point defect", "of": {"defect": "Sm on Mg's site", "site": ["Mg", "4e", 0, 0.25, 0.6396]}, "method": {"name": "HSE06 supercell at one k-point, with the atoms held where r²SCAN left them after a search in PBEsol, and corrected for its size, with the 4f electrons of Sm held in the core, as many as Sm³⁺ has", "program": "VASP 6.6.1, with our DFT code for the band gap and the permittivities, and pydefect 0.10.1 for the correction", "known_error": "This sort of defect wasn't checked systematically, but donors' levels deeper than 0.1 eV were 0.3 eV from measured ones on average, and anion vacancies' 0.5 eV; any level at which the 4f shell of Sm gains or loses an electron is missing, and so is any charge that needs one."}, "notes": ["Charges from +1 to −1 were calculated, in a supercell of 84 atoms whose images lie 10.2 Å apart. There, at one mean-value k-point, away from Γ, VASP relaxed twelve defect structures with PBEsol, and then, with r²SCAN, the best at each charge that the defect held. A relaxation stops, often at its first step in the second functional, once it is predicted to gain under 4 meV more in the first or 8 meV in the second, and that gain is counted. One that runs out of steps may have up to 50 meV left. The size correction (after Kumagai and Oba) uses a static permittivity of 7.1 to 12.8 by axis. Of two sites it is on the one that is lowest at a charge of +1, by 1.27 eV in PBEsol. Its other charges were started only there, and on another site its levels may differ.", "Only the nearest neighbours are listed, so longer bonds may be left out.", "The remaining notes are on the crystal's structure and ground state.", "The gap in r²SCAN is typically 20 to 30% too narrow, by our tests."], "caution": "Some of these results are doubtful; see the notes after them.", "values": {"host_band_gap_eV": 4.93, "stable_charges": [1, 0], "transition_levels": [{"charges": "+1/0", "above_valence_band_eV": 4.87, "below_conduction_band_eV": 0.06, "kind": "shallow donor"}]}, "structure": {"cell": {"a": 5.891, "b": 5.871, "c": 8.355}, "sites": [["Mg", "4c", 0.25, 0.25, 0.25], ["Mg", "4e", 0, 0.25, 0.6396], ["Ge", "4a", 0, 0, 0], ["O", "8h", 0, 0.0141, 0.2208], ["O", "8i", 0.2221, 0.25, 0.0007]], "relaxed_in": "r²SCAN", "starting_structure": "a guess, made by putting other elements into another crystal's structure, and relaxing or resizing it with learned potentials"}, "ground_state": {"method": "r²SCAN", "program": "our DFT code", "energy_above_hull_meV_per_atom": 52, "magnetic_order": "none"}, "notes_on_the_results": {"notes": ["VASP then ran HSE06 on three of the defect's structures and on the perfect cell, with the atoms held. Those are the states that were stable in r²SCAN or might become so, and the hybrid hasn't tested any other charge. The valence-band top is the perfect cell's highest level, moved by r²SCAN's step from its k-point to the true top, and the gap of 4.9 eV is HSE06's by our DFT code.", "As the Fermi level rises through the gap, the defect's charge goes from +1 to 0. (+1/0) is shallow: no deeper state of its electron was found, and a hydrogen-like model with a calculated band mass of 0.34 free-electron masses binds it by roughly 0.057 eV. No negative state was found to be stable in the gap (though −1 misses by only 0.03 eV).", "Counting from the valence-band top, the study from r²SCAN's energies, in the same gap, has (+1/0) at 4.86 eV; (0/−1) at 4.92 eV. That study's energy at a charge of 0 isn't plain r²SCAN's, whose self-interaction tends to spread a carrier. The trapped electron's energy is taken from its orbital, as calculated in the same structure without that carrier. Not all of that study's levels are settled.", "At a charge of +1, it has 4 O at 2.11 to 2.17 Å, where Mg had 4 O at 1.94 to 2.01 Å.", "The 4f electrons of Sm are held in the core, so any band edge, level or trapping that they would bring is left out. At a charge of −1 the extra electrons spread widely from each of the search's usual starting structures that settled in PBEsol, whose conduction band lies too low. So four distorted starting structures were relaxed again at a k-point where that band lies 0.85 eV higher. The lowest structure that kept those electrons localised was relaxed in r²SCAN at the usual k-point, and kept them there too.", "A shallow level's depth isn't the hybrid's own, since the model takes its mass and permittivity from the study in r²SCAN. HSE06 often makes so wide a gap too narrow, by a few tenths of an eV or, in the widest, by over 2 eV, so levels may lie further from one edge or both than is given, and one just inside the true gap may be missed.", "The remaining notes are on the crystal's structure and ground state.", "The crystal lies 52 meV per atom above another structure of this formula, a measured one (COD 9010486) in space group Fd-3m."]}, "run_times": {"this_property": ["Our DFT code, r²SCAN single point (14 atoms, 72 k-points): 4 s on 4 vCPUs (AMD EPYC).", "Our DFT code, HSE06 single point with band energies (14 atoms, 48 k-points, bands at 2 k-points): 36 s on 16 vCPUs (AMD EPYC).", "Our DFT code, r²SCAN single point with band energies (14 atoms, 5×5×5 k-mesh, bands at 4 k-points): 5 s on 4 vCPUs (AMD EPYC).", "Our DFT code, r²SCAN DFPT Γ-point phonons, permittivity and Born charges with their ground state (14 atoms, 72 k-points, further k-points of its own for the field's response): 20 s on 16 vCPUs (AMD EPYC).", "pydefect, finite-size charge corrections, 20 runs: 1 to 3 s each on 4 vCPUs, summing to 41 s.", "Its runs, timed or not, include those on the perfect crystal, and the semilocal search for the defect's structures."]}}